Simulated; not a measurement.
{"formula": "CaNi2Sb2", "space_group": "C2/m", "property": "relaxed structure and formation energy", "method": {"name": "r²SCAN", "program": "dft", "known_error": "On compounds other than oxides and halides in our tests, it missed measured formation enthalpies by 0.06 eV per atom and volumes by 1.6% on average. Its competing phases and elements may have used any of our builds. Put on one zero, their energies agreed within 0.13 meV per atom in nine of ten, but about one magnetic run in fifty ended in another state."}, "notes": ["A learned potential took the relaxation's first steps, and DFT finished it. No distortion of lower symmetry was looked for, except any that an order of spins or orbitals brings, so the crystal may be unstable against one.", "The values with spin–orbit coupling rest on a further run, with no atom moved. All the others leave it out.", "The hull is built from a list of measured and predicted phases of these elements, in the same method. Most of those were relaxed by a learned potential and then loosely by DFT, which in a few left the potential's cell as it was.", "In our tests the cohesive energies of 22 transition metals missed by 0.4 eV per atom on average, and a compound carries its elements' errors in proportion.", "The states at the Fermi level are averaged over about 0.1 eV.", "The formation energy is relative to fcc Ca, ferromagnetic fcc Ni and rhombohedral Sb."], "values": {"formation_energy_eV_per_atom": -0.529, "energy_above_hull_meV_per_atom": 21, "cohesive_energy_eV_per_atom": 3.83, "band_gap_eV": 0.0, "states_at_fermi_level_per_eV_per_atom": 0.47, "unenhanced_sommerfeld_coefficient_mJ_per_K2_per_mol_of_atoms": 1.1, "density_g_per_cm3": 6.6, "volume_Å3_per_atom": 20.18, "magnetic_order": "none", "formation_energy_with_spin_orbit_eV_per_atom": -0.527, "band_gap_with_spin_orbit_eV": 0.0, "states_at_fermi_level_with_spin_orbit_per_eV_per_atom": 0.47, "dimensions_of_bonding": 3, "is_polar": false, "nearest_neighbours_Å": {"Ni–Sb": 2.48, "Ca–Sb": 3.24}, "neighbours": {"Ca": "8 Sb (2 at 3.24, 2 at 3.43 and 4 at 3.52 Å) and 8 Ni (4 at 3.25 and 4 at 3.63 Å) [2 more Sb at 3.83 Å]", "Ni": "4 Sb (2 at 2.48 and 2 at 2.53 Å), 3 Ni (1 at 2.65 and 2 at 3.03 Å) and 4 Ca (2 at 3.25 and 2 at 3.63 Å)", "Sb": "4 Ni (2 at 2.48 and 2 at 2.53 Å), 1 Sb at 2.98 Å and 4 Ca (1 at 3.24, 1 at 3.43 and 2 at 3.52 Å) [1 more Sb at 3.40 Å]"}, "lowest_mixture_of_other_formulas": [{"formula": "NiSb", "space_group": "P6_3/mmc", "share_of_atoms": 0.5, "formation_energy_eV_per_atom": -0.255, "structure_is_from": "the Materials Project"}, {"formula": "Ca4Sb3", "space_group": "Pbam", "share_of_atoms": 0.35, "formation_energy_eV_per_atom": -1.208, "structure_is_by_analogy": true}, {"formula": "Ni", "share_of_atoms": 0.15}], "energy_above_that_mixture_meV_per_atom": 21}, "structure": {"cell": {"a": 5.971, "b": 6.382, "c": 5.944, "beta": 117.02}, "sites": [["Ca", "2a", 0, 0, 0], ["Ni", "4h", 0, 0.2073, 0.5], ["Sb", "4i", 0.3917, 0, 0.7198]], "relaxed_in": "r²SCAN", "before_relaxation": {"source": "a calculated one from the Alexandria database", "space_group": "C2/m", "cell": {"a": 5.995, "b": 6.498, "c": 5.947, "beta": 116.9}, "sites": [["Ca", "2a", 0, 0, 0], ["Ni", "4h", 0, 0.2055, 0.5], ["Sb", "4i", 0.3941, 0, 0.7191]]}}, "notes_on_the_results": {"notes": ["Another structure of this formula, one from Alexandria in space group P4/nmm, lies 7 meV per atom below the crystal. That structure has a formation energy of −0.537 eV per atom and 19.7 Å³ per atom, and is listed with 10 atoms in its primitive cell. On its own mesh of k-points, that structure's gap is zero in r²SCAN.", "No lower state came from starting with parallel or opposed spins."]}, "run_times": {"relaxation_and_ground_state": ["The learned potential PET-OMat, first guess at the structure, which DFT may not use (5 atoms): 10 s on 4 vCPUs (AMD EPYC).", "r²SCAN single point, 8 runs (5 atoms): from 8 s (360 k-points, light settings) to 25 s (360 k-points, spin-polarised, light settings) on 4 vCPUs (AMD EPYC), summing to 2.0 min.", "r²SCAN single point, 4 runs (10 atoms, 180 k-points, spin-polarised, light settings): 9 to 11 s each on 16 vCPUs (AMD EPYC), summing to 40 s.", "r²SCAN relaxation, 2 runs (5 atoms): 10 s (384 k-points, 5 steps) and 14 s (980 k-points, 4 steps) on 16 vCPUs (AMD EPYC).", "r²SCAN single point with band energies (5 atoms, 504 k-points, bands at 554 k-points): 10 s on 16 vCPUs (AMD EPYC).", "r²SCAN single point with density of states (5 atoms, 175 k-points, 1,400-point k-mesh for the density of states): 21 s on 4 vCPUs (AMD EPYC).", "r²SCAN+SOC single point with density of states (5 atoms, 175 k-points, 1,400-point k-mesh for the density of states): 21 s on 16 vCPUs (AMD EPYC).", "Together these used 35 vCPU-minutes."]}}